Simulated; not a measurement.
{"formula": "Sr2InSn2", "space_group": "P4/mnc", "property": "relaxed structure and formation energy", "method": {"name": "r²SCAN", "program": "dft", "known_error": "On alloys and other crystals with few anions or none in our tests, it missed measured formation enthalpies by 0.05 eV per atom and volumes by 1.5% on average. Its competing phases and elements may have used any of our builds. Put on one zero, their energies agreed within 0.13 meV per atom in nine of ten, but about one magnetic run in fifty ended in another state."}, "notes": ["The values with spin–orbit coupling rest on a further run, with no atom moved. All the others leave it out.", "The hull is built from a list of measured and predicted phases of these elements, in the same method. Most of those were relaxed by a learned potential and then loosely by DFT, which in a few left the potential's cell as it was.", "The states at the Fermi level are averaged over about 0.1 eV.", "The formation energy is relative to fcc Sr (ferromagnetic in r²SCAN, unlike the real metal; the moments lower that metal by about 8 meV per Sr atom), tetragonal In and grey Sn.", "r²SCAN puts grey tin, the reference for Sn, about 0.1 eV per atom too far below white tin, the metal (against the real difference in Mehl et al., arXiv:2010.07168). So a metal's formation energy can be about 0.1 eV too high for each Sn atom, as our fit to measured intermetallics also finds, with a wide scatter. That changes its energy above the hull only where elemental Sn is a competing phase."], "values": {"formation_energy_eV_per_atom": -0.629, "energy_above_hull_meV_per_atom": 69, "cohesive_energy_eV_per_atom": 3.13, "band_gap_eV": 0.0, "states_at_fermi_level_per_eV_per_atom": 0.25, "unenhanced_sommerfeld_coefficient_mJ_per_K2_per_mol_of_atoms": 0.58, "density_g_per_cm3": 5.43, "volume_Å3_per_atom": 32.27, "magnetic_order": "none", "formation_energy_with_spin_orbit_eV_per_atom": -0.632, "band_gap_with_spin_orbit_eV": 0.0, "states_at_fermi_level_with_spin_orbit_per_eV_per_atom": 0.25, "dimensions_of_bonding": 3, "is_polar": false, "nearest_neighbours_Å": {"Sn–Sn": 2.95, "In–Sn": 3.15, "Sr–Sn": 3.38}, "neighbours": {"Sr": "6 Sn (2 at 3.38, 2 at 3.49 and 2 at 3.52 Å), 4 In (2 at 3.63 and 2 at 4.18 Å) and 5 Sr (1 at 3.85, 2 at 4.14 and 2 at 4.23 Å)", "In": "4 Sn at 3.15 Å and 8 Sr (4 at 3.63 and 4 at 4.18 Å)", "Sn": "1 Sn at 2.95 Å, 2 In at 3.15 Å and 6 Sr (2 at 3.38, 2 at 3.49 and 2 at 3.52 Å)"}, "lowest_mixture_of_other_formulas": [{"formula": "SrInSn", "space_group": "P6_3/mmc", "share_of_atoms": 0.6, "formation_energy_eV_per_atom": -0.633, "structure_is_by_analogy": true}, {"formula": "SrSn", "space_group": "Cmcm", "share_of_atoms": 0.4, "formation_energy_eV_per_atom": -0.795, "structure_is_from": "the Materials Project"}], "energy_above_that_mixture_meV_per_atom": 69}, "structure": {"cell": {"a": 7.98, "c": 10.137}, "sites": [["Sr", "8h", 0.1677, 0.3264, 0], ["In", "4e", 0, 0, 0.2122], ["Sn", "8g", 0.1307, 0.6307, 0.25]], "relaxed_in": "r²SCAN", "before_relaxation": {"source": "a calculated one from the Alexandria database", "space_group": "P4/mnc", "cell": {"a": 8.037, "c": 10.137}, "sites": [["Sr", "8h", 0.1684, 0.3277, 0], ["In", "4e", 0, 0, 0.2121], ["Sn", "8g", 0.1313, 0.6313, 0.25]]}}, "notes_on_the_results": {"notes": ["DFT reaches this structure both by itself and after a learned potential has taken the relaxation's first steps. No distortion of lower symmetry was looked for, except any that an order of spins or orbitals brings, so the crystal may be unstable against one.", "Another structure of this formula, one from Alexandria in space group C2/m, lies 26 meV per atom below the crystal. That structure has a formation energy of −0.655 eV per atom and 32.4 Å³ per atom, and is listed with 10 atoms in its primitive cell. On its own mesh of k-points, that structure's gap is zero in r²SCAN.", "No moments survive from a start with parallel spins.", "Its electrons could fill whole bands, but these overlap the next by at least 0.74 eV."]}, "run_times": {"relaxation_and_ground_state": ["The learned potential PET-MAD, first guess at the structure, which DFT may not use (20 atoms): 14 s on 4 vCPUs (AMD EPYC).", "r²SCAN single point, 3 runs (20 atoms): from 24 s (64 k-points, light settings) to 55 s (3×3×3 k-mesh, spin-polarised) on 4 vCPUs (Intel Xeon), summing to 2.1 min.", "r²SCAN single point, 2 runs (20 atoms): 16 s (150 k-points) and 32 s (64 k-points, spin-polarised, light settings) on 16 vCPUs (Intel Xeon).", "r²SCAN relaxation, 2 runs (20 atoms): 20 s (36 k-points, 5 steps) and 23 s (64 k-points, 6 steps) on 16 vCPUs (Intel Xeon).", "r²SCAN single point with band energies (20 atoms, 72 k-points, bands at 61 k-points): 52 s on 16 vCPUs (Intel Xeon).", "r²SCAN single point with density of states (20 atoms, 32 k-points, 256-point k-mesh for the density of states): 35 s on 16 vCPUs (Intel Xeon).", "r²SCAN+SOC single point with density of states (20 atoms, 32 k-points, 256-point k-mesh for the density of states): 58 s on 16 vCPUs (Intel Xeon).", "Together these used 72 vCPU-minutes."]}}